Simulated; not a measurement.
{"formula": "Ce3NCl3", "space_group": "P2_1/m", "property": "relaxed structure and formation energy", "method": {"name": "r²SCAN", "program": "dft", "known_error": "On oxides and halides in our tests, it missed measured formation enthalpies by 0.07 eV per atom and volumes by 1% on average. Its competing phases and elements may have used any of our builds. Put on one zero, their energies agreed within 0.13 meV per atom in nine of ten, but about one magnetic run in fifty ended in another state."}, "notes": ["A learned potential took the relaxation's first steps, and DFT finished it. No distortion of lower symmetry was looked for, except any that an order of spins or orbitals brings, so the crystal may be unstable against one.", "The hull is built from a list of measured and predicted phases of these elements, in the same method. Most of those were relaxed by a learned potential and then loosely by DFT, which in a few left the potential's cell as it was.", "The states at the Fermi level are averaged over about 0.1 eV.", "A label such as Ce1 counts that element's sites, in the structure's order.", "The formation energy is relative to fcc Ce, N₂ molecules and Cl₂ molecules.", "Our list of phases has no other structure of this formula, so none was compared.", "r²SCAN leaves the 4f electron of trivalent Ce at the Fermi level, which can make an insulator a metal. A partly filled 4f shell has several states in r²SCAN, and a calculation can end in one that is up to 0.1 eV per atom above the lowest.", "Without a U, r²SCAN can turn an insulating oxide or halide with moments into a metal.", "r²SCAN can give a metal moments that are too large, or that the real one lacks, and can choose the wrong order.", "The moment on Ce is the spin alone, without the orbital moment, which opposes the spin and is usually larger."], "caution": "Some of these results are doubtful; see the notes after them.", "structure": {"cell": {"a": 8.135, "b": 3.783, "c": 11.054, "beta": 94.58}, "sites": [["Ce", "2e", 0.0927, 0.25, 0.3923], ["Ce", "2e", 0.1329, 0.25, 0.843], ["Ce", "2e", 0.675, 0.25, 0.3762], ["N", "2e", 0.1212, 0.25, 0.6215], ["Cl", "2e", 0.1319, 0.25, 0.1208], ["Cl", "2e", 0.6048, 0.25, 0.1213], ["Cl", "2e", 0.623, 0.25, 0.6352]], "relaxed_in": "r²SCAN", "before_relaxation": {"source": "a calculated one from the Alexandria database", "space_group": "P2_1/m", "cell": {"a": 7.988, "b": 3.733, "c": 10.977, "beta": 92.77}, "sites": [["Ce", "2e", 0.0943, 0.25, 0.3901], ["Ce", "2e", 0.1292, 0.25, 0.8404], ["Ce", "2e", 0.667, 0.25, 0.3823], ["N", "2e", 0.121, 0.25, 0.6169], ["Cl", "2e", 0.1359, 0.25, 0.1191], ["Cl", "2e", 0.6089, 0.25, 0.1262], ["Cl", "2e", 0.6231, 0.25, 0.6423]]}}, "values": {"formation_energy_eV_per_atom": -2.063, "energy_above_hull_meV_per_atom": 65, "cohesive_energy_eV_per_atom": 5.01, "band_gap_eV": 0.0, "states_at_fermi_level_per_eV_per_atom": 0.38, "unenhanced_sommerfeld_coefficient_mJ_per_K2_per_mol_of_atoms": 0.89, "density_g_per_cm3": 5.3, "volume_Å3_per_atom": 24.22, "magnetic_order": "ferromagnetic", "kind_of_order_is_decided_in_this_method": false, "net_moment_μB_per_formula_unit": 3.49, "dimensions_of_bonding": 3, "is_polar": false, "nearest_neighbours_Å": {"Ce–N": 2.44, "Ce–Cl": 2.83}, "neighbours": {"Ce1": "3 N (1 at 2.52 and 2 at 2.57 Å), 3 Cl (2 at 3.02 and 1 at 3.04 Å) and 7 Ce at 3.39 to 3.60 Å [CeN₃Cl₃ octahedron, angles 76 to 95°]", "Ce2": "1 N at 2.44 Å, 5 Cl (2 at 2.85, 2 at 2.92 and 1 at 3.07 Å) and 6 Ce (2 at 3.54, 2 at 3.60 and 2 at 3.78 Å) [CeNCl₅ octahedron, angles 79 to 100°]", "Ce3": "2 N at 2.51 Å (98° apart), 4 Cl (1 at 2.83, 1 at 2.93 and 2 at 3.07 Å) and 5 Ce (1 at 3.39, 2 at 3.54 and 2 at 3.59 Å) [CeN₂Cl₄ octahedron, angles 76 to 98°]", "N": "6 Ce at 2.44 to 2.57 Å", "Cl1": "4 Ce (2 at 2.92, 1 at 3.04 and 1 at 3.07 Å)", "Cl2": "3 Ce (1 at 2.83 and 2 at 2.85 Å)", "Cl3": "5 Ce (1 at 2.93, 2 at 3.02 and 2 at 3.07 Å)"}, "lowest_mixture_of_other_formulas": [{"formula": "Ce2NCl3", "space_group": "Ibam", "share_of_atoms": 0.857, "formation_energy_eV_per_atom": -2.482, "structure_is_from": "the Materials Project"}, {"formula": "Ce", "share_of_atoms": 0.143}], "energy_above_that_mixture_meV_per_atom": 65}, "notes_on_the_results": {"notes": ["Another state ties with parallel spins, which are shown by convention.", "Through its 3 N and 3 Cl, Ce1 shares edges with 10 Ce, and corners with 6 Ce (Ce–N/Cl–Ce 172 to 177°). Through its 1 N and 5 Cl, Ce2 shares edges with 8 Ce, and corners with 2 Ce (Ce–N/Cl–Ce 174 to 177°). Through its 2 N and 4 Cl, Ce3 shares edges with 10 Ce, and corners with 4 Ce (Ce–N/Cl–Ce 172 to 177°).", "The relaxed crystal is itself among the listed phases, one from Alexandria.", "The magnetic order is undecided, since the lowest states are too close to rank with confidence."]}, "run_times": {"relaxation_and_ground_state": ["The learned potential PET-MAD, first guess at the structure, which DFT may not use (14 atoms): 8 s on 4 vCPUs (Intel Xeon).", "r²SCAN single point (14 atoms, 30 k-points, spin-polarised): 4.2 min on 4 vCPUs (Intel Xeon).", "r²SCAN single point, 30 runs (spin-polarised): from 2.0 min (14 atoms, 140 k-points, light settings) to 45 min (14 atoms, 288 k-points) on 16 vCPUs, summing to 4.4 h.", "r²SCAN relaxation, with its SCF unconverged, 7 runs (spin-polarised): from 2.6 min (14 atoms, 120 k-points) to 18 min (14 atoms, 288 k-points) on 16 vCPUs (Intel Xeon), summing to 61 min.", "r²SCAN relaxation, 6 runs (14 atoms, spin-polarised): from 8.3 min (120 k-points, 7 steps) to 47 min (120 k-points, 9 steps) on 16 vCPUs (Intel Xeon), summing to 2.5 h.", "r²SCAN relaxation, 4 runs (spin-polarised): from 22 min (14 atoms, 288 k-points, 7 steps) to 72 min (28 atoms, 144 k-points, 10 steps) on 32 vCPUs, summing to 2.6 h.", "r²SCAN single point, 19 runs: from 9 s (14 atoms, 140 k-points, light settings) to 9.4 min (56 atoms, 72 k-points, spin-polarised) on 16 vCPUs (Intel Xeon), summing to 38 min.", "r²SCAN single point, with its SCF unconverged, 2 runs (spin-polarised, light settings): 5.5 min (28 atoms, 72 k-points) and 7.1 min (14 atoms, 140 k-points) on 16 vCPUs (Intel Xeon).", "r²SCAN relaxation (56 atoms, 32 k-points, spin-polarised, 7 steps): 9.7 min on 16 vCPUs (Intel Xeon).", "r²SCAN single point with band energies, 3 runs (14 atoms, 288 k-points, bands at 216 k-points, spin-polarised): 13 to 28 min each on 16 vCPUs (Intel Xeon), summing to 60 min.", "r²SCAN single point with band energies, with its SCF unconverged (14 atoms, 288 k-points, bands at 216 k-points, spin-polarised): 7.0 min on 16 vCPUs (Intel Xeon).", "Together these used 245 vCPU-hours."]}}